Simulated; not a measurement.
{"formula": "Sr2P4O12·6H2O", "space_group": "P-1", "property": "elastic stiffness", "method": {"name": "r²SCAN, from the stresses under strains of about 1% with the atoms relaxed, at 0 K", "program": "dft", "known_error": "In our tests of r²SCAN on semiconductors and insulators without moments, the bulk modulus was typically 6% from the measured one (167 crystals), and the shear modulus 4%, mostly too high (57)."}, "notes": ["The constants are the independent ones, in Voigt's notation, with x along a and y in the plane of a and b.", "The first three moduli are a polycrystal's, as Hill's means of Reuss's and Voigt's bounds, and they give the sound speeds and the Debye temperature. The hydrostatic bulk modulus is a single crystal's, in the limit of zero pressure. The minimum conductivity is Cahill's estimate of what vibrations alone would carry in the same solid fully disordered, at high temperature, and isn't the crystal's.", "An elastically stable crystal can still have unstable vibrations.", "The remaining notes are on the crystal's structure and ground state.", "The gap in r²SCAN is typically 20 to 30% too narrow, by our tests."], "caution": "The crystal's structure or ground state is in some doubt; see the notes after the results.", "values": {"bulk_modulus_GPa": 43.4, "shear_modulus_GPa": 22.1, "young_modulus_GPa": 56.6, "poisson_ratio": 0.28, "elastically_stable": true, "elastic_constants_GPa": {"C11": 52.8, "C12": 28.6, "C13": 28.3, "C22": 88.9, "C23": 30.0, "C33": 91.9, "C44": 21.7, "C55": 21.4, "C66": 22.7, "C14": 1.0, "C15": -4.5, "C16": 2.9, "C24": 3.6, "C25": 0.1, "C26": 7.6, "C34": 2.6, "C35": -0.9, "C36": -2.0, "C45": 1.4, "C46": 2.1, "C56": -3.0}, "density_g_per_cm3": 2.64, "hydrostatic_bulk_modulus_GPa": 41.5, "bulk_modulus_bounds_GPa": [41.5, 45.3], "shear_modulus_bounds_GPa": [21.2, 22.9], "universal_anisotropy_index": 0.5, "bulk_over_shear_modulus": 1.97, "young_moduli_along_x_y_z_GPa": [38.4, 68.0, 72.6], "linear_compressibilities_along_x_y_z_per_TPa": [13.8, 5.47, 4.88], "longitudinal_sound_speed_km_per_s": 5.25, "transverse_sound_speed_km_per_s": 2.89, "mean_sound_speed_km_per_s": 3.22, "debye_temperature_K": 438, "minimum_lattice_thermal_conductivity_W_per_m_K": 1.3}, "structure": {"cell": {"a": 6.617, "b": 7.335, "c": 8.576, "alpha": 102.08, "beta": 109.91, "gamma": 95.35}, "sites": [["Sr", "2i", 0.096, 0.254, 0.1912], ["H", "2i", 0.2306, 0.5108, 0.7407], ["H", "2i", 0.2517, 0.4665, 0.9129], ["H", "2i", 0.2823, 0.1442, 0.8972], ["H", "2i", 0.341, 0.3264, 0.5717], ["H", "2i", 0.3433, 0.5317, 0.5556], ["H", "2i", 0.4772, 0.2959, 0.0415], ["P", "2i", 0.2593, 0.8035, 0.2609], ["P", "2i", 0.3434, 0.9076, 0.6263], ["O", "2i", 0.1393, 0.8973, 0.1275], ["O", "2i", 0.1949, 0.9171, 0.7228], ["O", "2i", 0.2016, 0.8872, 0.4274], ["O", "2i", 0.2442, 0.4127, 0.5332], ["O", "2i", 0.2356, 0.595, 0.2239], ["O", "2i", 0.2425, 0.5714, 0.8575], ["O", "2i", 0.3177, 0.2592, 0.9896], ["O", "2i", 0.4813, 0.1192, 0.6756], ["O", "2i", 0.4946, 0.7677, 0.6385]], "relaxed_in": "r²SCAN", "starting_structure": "a calculated one from the Materials Project"}, "ground_state": {"method": "r²SCAN", "program": "dft", "energy_above_hull_meV_per_atom": 25, "magnetic_order": "none"}, "notes_on_the_results": {"notes": ["The remaining notes are on the crystal's structure and ground state.", "The crystal lies 25 meV per atom above another structure of this formula, one built by analogy with a form of CaH₆P₂O₉, in space group P-1 too but with its atoms arranged differently."]}, "run_times": {"this_property": ["r²SCAN relaxation in a fixed cell for the elastic constants, 13 runs (36 atoms, 48 k-points): from 10 s (4 steps) to 2.0 min (9 steps) on 16 vCPUs, summing to 6.4 min."]}}